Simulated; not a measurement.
{"formula": "Cu2HgO4", "space_group": "I4_1/a", "property": "lattice thermal conductivity", "of": {"temperature_K": 600}, "method": {"name": "the phonons' Boltzmann equation with three-phonon, four-phonon and isotope scattering, and wave-like tunnelling between branches, on forces from r²SCAN", "program": "The DFT code, phono3py 4.13 and FourPhonon 1.3, with our own scripts for the force constants", "known_error": "In our test of r²SCAN near 300 K on 44 crystals that are bonded in three dimensions, it lay typically 13% above single crystals' measured values and 50% above polycrystals', and one in ten was off by a factor of 2."}, "notes": ["The crystal is taken as perfectly ordered, and any mixing of its elements on one kind of site, as in a solid solution, would usually lower the conductivity, and greatly if their masses differ widely.", "The conductivity is a mean over directions, for the perfect lattice as it is at 0 K, whether or not that survives to this temperature.", "The force constants were fitted to the forces in 100 randomly displaced supercells, with Born charges found by perturbation theory with r²SCAN.", "The strongest bonds set the cubic forces' share, which says little of a loosely held atom.", "The carriers' medians are weighted by the heat that each mode carries, and that of the free path needn't be the product of the other two. These medians follow whichever modes still carry the heat, so more scattering can raise them.", "Branches are counted from the lowest at each wavevector.", "The phonons' mesh has 490 wavevectors, and a listed mode's share of the heat is that of all its equivalent wavevectors together. The modes nearest Γ also stand for the longer waves that the mesh misses, so their shares, and those of the lowest frequencies, depend on the mesh. The four-phonon rates are sampled at random, so the lifetime and share of a mode that is scattered mostly that way can be far off.", "Tunnelling between branches is in the conductivity, and is left out of the shares of the heat and of the medians.", "The grains' walls are taken to scatter every phonon. The values by axis within one grain have the bulk crystal's tunnelling.", "Wavevectors q are in the reciprocal axes of the conventional cell.", "The values leave out spin–orbit coupling."], "caution": "The crystal's structure or ground state is in some doubt; see the notes after the results.", "values": {"conductivity_W_per_m_K": 2.8, "conductivity_by_axis_W_per_m_K": {"a": 2.4, "b": 2.4, "c": 3.6}, "isotopically_pure_conductivity_W_per_m_K": 2.8, "conductivity_in_100_nm_grains_W_per_m_K": 2.3, "conductivity_by_axis_within_one_100_nm_grain_W_per_m_K": {"a": 2.0, "b": 2.0, "c": 2.9}, "frequency_below_which_heat_is_carried_in_100_nm_grains_cm-1": {"50%": 55, "90%": 316}, "percent_of_heat_by_the_lowest_three_branches_in_100_nm_grains": 62, "lattice_thermal_diffusivity_mm2_per_s": 0.81, "isochoric_heat_capacity_MJ_per_m3_K": 3.47, "heat_carriers": {"median_free_path_nm": 15, "median_speed_km_per_s": 2.2, "median_lifetime_ps": 6.6, "percent_of_heat_capacity_that_carries_half_the_heat": 0.76}, "frequency_below_which_heat_is_carried_cm-1": {"50%": 51, "90%": 272}, "percent_of_heat_by_frequency_cm-1": {"0 to 50": 48, "50 to 100": 27, "100 to 150": 6, "150 to 200": 5, "200 to 250": 3, "250 to 300": 3, "300 to 350": 2, "350 to 400": 1, "400 to 450": 0, "450 to 500": 1, "over 500": 4}, "percent_of_heat_by_branch": {"1": 29, "2": 22, "3": 20, "4": 2, "5": 1, "6": 1, "7 to 42": 25}, "modes_that_carry_the_most_heat": [{"branch": 3, "at": "q = (1/7, 0, 0)", "equivalent_wavevectors": 4, "frequency_cm-1": 37, "speed_km_per_s": 4.3, "lifetime_ps": 16, "percent_of_heat": 5.7}, {"branch": 3, "at": "q = (1/7, 0, 1/5)", "equivalent_wavevectors": 8, "frequency_cm-1": 54, "speed_km_per_s": 4.6, "lifetime_ps": 8.4, "percent_of_heat": 5.3}, {"branch": 2, "at": "q = (1/7, 0, 0)", "equivalent_wavevectors": 4, "frequency_cm-1": 21, "speed_km_per_s": 2.4, "lifetime_ps": 42, "percent_of_heat": 4.5}, {"branch": 1, "at": "q = (1/7, 0, 1/5)", "equivalent_wavevectors": 8, "frequency_cm-1": 23, "speed_km_per_s": 2.3, "lifetime_ps": 21, "percent_of_heat": 3.3}, {"branch": 1, "at": "q = (0, 0, 1/5)", "equivalent_wavevectors": 2, "frequency_cm-1": 18, "speed_km_per_s": 2.5, "lifetime_ps": 62, "percent_of_heat": 2.8}, {"branch": 2, "at": "q = (0, 0, 1/5)", "equivalent_wavevectors": 2, "frequency_cm-1": 18, "speed_km_per_s": 2.5, "lifetime_ps": 62, "percent_of_heat": 2.8}, {"branch": 1, "at": "q = (1/7, 1/7, 1/5)", "equivalent_wavevectors": 8, "frequency_cm-1": 28, "speed_km_per_s": 2.3, "lifetime_ps": 17, "percent_of_heat": 2.4}, {"branch": 3, "at": "q = (1/7, 1/7, 1/5)", "equivalent_wavevectors": 8, "frequency_cm-1": 63, "speed_km_per_s": 3.9, "lifetime_ps": 4.9, "percent_of_heat": 2.0}], "heat_capacity_weighted_anharmonic_linewidth_percent_of_frequency": 3.9, "cubic_forces_at_classical_thermal_displacements_percent_of_harmonic": 21, "four_phonon_percent_of_heat_carrying_phonons_scattering": 15, "tunnelling_percent_of_conductivity": 18}, "structure": {"origin_choice": 2, "cell": {"a": 5.762, "c": 9.348}, "sites": [["Cu", "8c", 0, 0, 0], ["Hg", "4b", 0, 0.25, 0.625], ["O", "16f", 0.1367, 0.0211, 0.824]], "relaxed_in": "r²SCAN", "starting_structure": "a calculated one, made by putting other elements into a structure from the Materials Project or the Crystallography Open Database and relaxing it with the learned potential PET-OMat"}, "ground_state": {"method": "r²SCAN", "program": "dft", "energy_above_hull_meV_per_atom": 0, "magnetic_order": "none"}, "notes_on_the_results": {"notes": ["The conductivity would be 15% higher without four-phonon scattering, and unchanged in the relaxation-time approximation.", "Our own correction for the longest sound waves, which phono3py's mesh samples poorly, gives 12% of the conductivity.", "Tunnelling isn't calculated again for the mean values without four-phonon scattering, with one isotope of each element and in grains, but is held at 0.50 W/(m K).", "By the fitted force constants, the lowest optical mode at Γ is 91 cm⁻¹, moving the atoms mostly perpendicular to c, with 99% of its kinetic energy on Hg; and the lowest mode of the waves that double the cell, at q = (1/2, 0, 1/2), is 60 cm⁻¹, moving the atoms mostly perpendicular to c, with 83% of its kinetic energy on Hg.", "A separate calculation of its harmonic spectrum, by frozen waves, found no imaginary mode at its own wavevectors.", "The remaining notes are on the crystal's structure and ground state.", "Learned potentials relaxed some other structures of this formula and put them higher, and DFT didn't calculate them, so one may still be lower.", "In r²SCAN, a gap as narrow as this crystal's is often half the real one, or less."]}, "run_times": {"this_property": ["Drawing of randomly displaced supercells: 2 s on 4 vCPUs (AMD EPYC).", "r²SCAN single point, 104 runs: from 19 s (42 atoms, 32 k-points) to 3.5 min (70 atoms, 72 k-points) on 16 vCPUs (AMD EPYC), summing to 80 min.", "r²SCAN DFPT permittivity and Born charges with their ground state (14 atoms, 245 k-points, further k-points of its own for the field's response): 26 s on 16 vCPUs (AMD EPYC).", "phono3py and FourPhonon, phonon Boltzmann transport with three-phonon scattering and randomly sampled four-phonon processes, after a fit of force constants to given forces (14 atoms, 490 three-phonon q-points): 3.9 min on 16 vCPUs (AMD EPYC).", "Together these used 22 vCPU-hours."]}}